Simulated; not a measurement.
{"formula": "Sr2IrZn3Sn4", "space_group": "P-4m2", "property": "optical response and colour of a metal", "method": {"name": "r²SCAN", "program": "dft", "known_error": "In our tests on 21 metals, its reflectance near 633 nm missed the measured one by 4 percentage points in the median, but by 19 to 28 in copper, TiN and AuAl₂, and in an earlier test by 38 in VN."}, "notes": ["The spectrum is that of independent particles, without local fields or spin–orbit coupling. The free electrons' damping isn't calculated, but taken as 0.1 eV. The transitions between bands are smeared by 0.1 eV, and their lifetimes, which would smooth peaks and dips, are left out.", "A reflectance is a flat surface's at normal incidence, and the colour is that of its mirror reflection in daylight. They and ε are means over polarisations. The film is free-standing and has that mean ε, and the sunlight is AM1.5G. The sphere is far smaller than the wavelength, and a value for a range is a mean over photon energy. The dip is the lowest clear local minimum from 390 to 750 nm, and its place is only rough.", "The lowest plasmon is taken as the first energy at which ε₁ rises through zero with an ε₂ under 2, or under 5 if that zero is sharp. The strongest peak of energy loss can lie far higher. Over 8 eV ε₁ often grazes zero, so the plasmon can be many eV wide, and another zero could have counted. Its energy hasn't been tested against measurement."], "values": {"unscreened_plasma_energy_of_free_electrons_eV": 4.95, "least_unscreened_plasma_energy_over_polarisations_eV": 3.15, "polarisation_of_plasmon_and_onset": "across c", "lowest_plasmon_eV": 12.55, "interband_onset_eV": null, "reflectance_percent": {"450 nm": 51, "550 nm": 57, "633 nm": 54, "650 nm": 52}, "permittivity_at_633_nm": {"ε1": -0.89, "ε2": 18}, "dip_in_reflectance": {"wavelength_nm": 390, "reflectance_percent": 46}, "interband_ε2": {"0.5 eV": 68, "0.75 eV": 36, "1 eV": 35, "1.25 eV": 20, "1.5 eV": 13, "2 eV": 18, "3 eV": 11, "5 eV": 6.9}, "plasmonic_quality_−ε1/ε2_at_633_nm": 0.05, "colour_CIELAB": {"L*": 80, "a*": -4, "b*": 5, "C*": 7}, "sunlight_absorbed_by_an_opaque_piece_percent": 38, "daylight_through_a_10_nm_film_percent": 27, "width_of_hyperbolic_range_eV": 0.0, "absorption_of_a_small_sphere_in_water_um2_per_um3": {"400 to 700 nm": 18, "700 to 1350 nm": 6.5}, "mean_interband_ε2_from_800_to_2500_nm": 30}, "structure": {"cell": {"a": 4.616, "c": 11.133}, "sites": [["Sr", "2g", 0, 0.5, 0.2374], ["Ir", "1a", 0, 0, 0], ["Zn", "1b", 0.5, 0.5, 0], ["Zn", "2g", 0, 0.5, 0.6395], ["Sn", "1c", 0.5, 0.5, 0.5], ["Sn", "1d", 0, 0, 0.5], ["Sn", "2g", 0, 0.5, 0.8773]], "relaxed_in": "r²SCAN", "starting_structure": "a calculated one from the Alexandria database"}, "ground_state": {"method": "r²SCAN", "program": "dft", "energy_above_hull_meV_per_atom": 110, "magnetic_order": "none"}, "notes_on_the_results": {"notes": ["The free electrons' plasma energy is 4.95 eV (5.6 across c and 3.1 along c). The plasmon is given for light polarised across c, where the crystal conducts best. With the transitions between bands, the lowest plasmon lies at 12.55 eV, where that polarisation's ε₁ rises through zero and ε₂, with the free electrons' part, is 0.60.", "Up to 8 eV, the mean ε₂ of the transitions between bands has a local peak of 18 at 2.0 eV. For light polarised across c, the ε₂ of the transitions between bands is already over 1 at 0.3 eV, the lowest energy that is looked at, so no onset is given. A clear window, in which it stays under 1 just above the plasmon, is looked for only where the plasmon lies under 5 eV.", "At 633 nm, by axis, ε is −5.1 + 20i across c and 7.4 + 15i along c. Depending on the polarisation, it reflects 59% across c and 44% along c, a contrast of 15 points.", "The absorption of a small sphere of it in water has no strong, clear peak between 0.5 and 5 eV, but rises to 77 μm² per μm³ by 5 eV. The sphere's plasmon needs ε₁ near −3.5 and a small ε₂.", "From 1.46 eV to 4.13 eV, ε₁ is negative for one polarisation and positive for another. But to count as hyperbolic it has to be larger in size than ε₂ in both, and no such range is 0.05 eV wide. Within that stretch it comes nearest at 1.69 eV, where ε is −9.0 + 14i across c and 6.2 + 10i along c."]}, "run_times": {"this_property": ["r²SCAN single point with independent-particle optics (10 atoms, 256 k-points, 128-point k-mesh for the optics, 148 bands, k·p interpolation between the k-points): 2.7 min on 4 vCPUs (Intel Xeon)."]}}